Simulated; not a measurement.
{"fragment": "HCOO", "formula": "CHO2", "covered_by": "O*, 12 in the cell, or 11.8 a nm²", "face": "Ru(0001)", "about": "Part of a network of reactions for the thermal atomic layer deposition of Ru on itself. The slab was cut from the crystal at rev-vdW-DF2's lattice (a = 2.711, c = 4.276 Å), and is 6.4 Å thick, with its lowest 50% of atoms held. In rev-vdW-DF2's tests of this slab with Cl, CO and an adatom, a finer k-mesh than the energies' moved an energy of adsorption by up to 0.01 eV (0.5%), a wider cell (where the site was the same) by 0.01 eV (0.6%), and more held layers by 0.07 eV (3.3%), where the percentages are of those energies' mean size.", "method": "Plane-wave PAW DFT in our DFT code. rev-vdW-DF2 made the structures and vibrations, from starts that learned potentials proposed, and r²SCAN+rVV10, optB88-vdW and RPBE are single points on those structures. optB88-vdW is close kin to rev-vdW-DF2, so their agreement shows little. RPBE has no dispersion, so it binds large fragments too weakly, to the slab and to each other. A star marks what is adsorbed. Energies are electronic, with no zero-point energy unless they say so. PET-MAD ran with D3 dispersion. The slab is Ru64, with its lowest 32 atoms held, in a cell of 1.02 nm² by 22.5 Å, with a dipole correction. Its k-mesh is 2×2 shifted for structures and 3×3 shifted for energies, which are extrapolated from a Gaussian smearing of 0.2 eV. Each energy had a search for lower electronic states. rev-vdW-DF2's also tested for a magnet, and the other methods have spin only where it found one. In a bond or a structure the slab's atoms are marked (s) and the layer's (l), and z is from the slab's highest atom under the layer alone. Atoms count as bonded within 1.22 times the sum of their covalent radii plus 0.1 Å, and hollows of different stacking aren't told apart. Wavenumbers are with the slab held still, so by the reduced mass the stretch of a bond to one of its atoms is too low, by up to about half where that atom is much the lighter. The layer is held still too, so the stretch of a heavy atom's bond to one of its light atoms can be several times too low. The layer's copies are spectators, and whatever the equation names is added to them. Every structure has that same count, which stay whole on the slab but are arranged anew, and its energy is taken against the layer alone, as its own search arranged it, which needn't be the lowest way. What is added can squeeze the spectators into the rest of a small cell, which can cost more than on a wide face at this coverage. Only a metal atom that is added, bare or in a complex, may bond to spectators, and not if one of its ligands is their like. Any other bond to one counts as another species, and so as another step. Whether such a layer would form, or last at a process's temperature, isn't tested here.", "the_layer_alone_in_rev-vdW-DF2": {"copies_by_their_bonds": {"O to 3 Ru": 12}}, "known_errors": ["Against 9 binding energies of H, O and small molecules on Ru, Rh and Ir, derived from measurements, the mean absolute error was 0.33 eV (29% of the mean size) in rev-vdW-DF2, 0.49 (43%) in r²SCAN+rVV10, 0.33 (29%) in optB88-vdW and 0.29 (25%) in RPBE. In rev-vdW-DF2, all of them were too strong. RPBE's error is mostly that of NH₃ and two alkanes, which it binds too weakly or not at all. In rev-vdW-DF2, 7 differences between them of over 0.2 eV (0.61 on average) were 25% off, and 100% had the right sign. So rev-vdW-DF2 missed our pass mark (0.2 eV and 25%, with differences under 50% off and 85% right in sign). Trends between faces are barely tested. No measured case had a halogen, a precursor or a large ligand, or was on Mo or a compound.", "That check is of clean faces. Among spectators only two values were checked, water's binding among O on Ru and CO's barrier to burning among O on Rh (with 0.44 of a layer, against the measured 0.5), and the mean absolute error was 0.18 eV (20% of the mean size) in rev-vdW-DF2, 0.33 (37%) in r²SCAN+rVV10, 0.18 (21%) in optB88-vdW and 0.27 (30%) in RPBE. These are too few for a pass.", "A lower arrangement may exist. A fragment that is no step's reactant has seldom had such a start.", "Of 161 random states and tops on covered faces, a search twice as long from another seed found one lower by over 0.1 eV for 29 (18%), by 1.12 eV at most, and only a higher one for 25. It found one for 1 of the 2 that had none.", "In 14 random cases with no spin in the narrower cells, VASP's r²SCAN+rVV10 gave the saddles' heights over their two ends within 0.008 eV of this program's on average (1.0% of their mean size), and 0.04 eV at worst."], "search": "The learned potential PET-MAD relaxed 56 starts, and then 32 changes to the lowest. Some were set aside, as it broke up (2 starts). Another learned potential relaxed the lowest again. DFT relaxed 4 of the proposed structures.", "reaction": "2 H2O(g) + CH4(g) → HCOO* + 3.5 H2(g)", "its_energy_eV": {"covered": {"rev-vdW-DF2": 1.77, "r²SCAN+rVV10": 1.78, "optB88-vdW": 1.63, "RPBE": 2.88, "range": "1.25 eV, 62% of their mean size (0.15 eV without RPBE)", "signs": "agree"}, "clean": {"rev-vdW-DF2": 0.67, "r²SCAN+rVV10": 0.73, "optB88-vdW": 0.54, "RPBE": 1.57}}, "rise_from_the_clean_face_eV": {"rev-vdW-DF2": 1.1, "r²SCAN+rVV10": 1.05, "optB88-vdW": 1.09, "RPBE": 1.31, "range": "0.26 eV, 23% of their mean size (0.05 eV without RPBE)", "signs": "agree"}, "in_rev-vdW-DF2": {"bonded": "O to 1 Ru (×2)", "bonded_on_the_clean_face": "O to 1 Ru (×2)", "bonds_to_the_slab_Å": {"O1–Ru(s)": [2.09], "O4–Ru(s)": [2.16]}, "own_bonds_Å": {"O1–C2": 1.27, "C2–H3": 1.1, "C2–O4": 1.26}, "bader_charge_e": -0.46, "bader_charges_e": {"O1": -1.09, "C2": 1.58, "H3": 0.11, "O4": -1.06}, "work_function_eV": {"the_layer_alone": 6.48, "with_it": 6.05}, "wavenumbers_cm-1": "132 137 225 303 351 367 745 968 1299 1313 1479 2975", "to_the_nearest_spectators_Å": ["O4–O(l) 2.45", "O4–O(l) 2.61", "C2–O(l) 3.16"], "structure_Å": "O1 0.00 0.00 1.98; C2 -0.81 0.75 2.60; H3 -0.85 0.63 3.69; O4 -1.60 1.61 2.10; Ru(s) 0.11 -0.07 -0.11; Ru(s) -1.30 2.20 0.04; O(l) 0.14 3.01 1.09; O(l) -3.88 0.76 1.17; O(l) -2.48 -1.54 1.20"}, "run_times": ["a search for a fragment's layers with the learned potential PET-MAD (82 atoms): 707 s on 16 vCPUs (AMD EPYC).", "anneals by molecular dynamics, and relaxations with a learned potential, and not DFT (76 atoms): 113 s on one shared H100.", "relaxations with a learned potential, and not DFT, 2 runs (76 to 80 atoms): 1 s each on one shared H100.", "rev-vdW-DF2 relaxation of a slab in our DFT code, 8 runs (76 to 80 atoms): 34 to 316 s each on 16 vCPUs (AMD EPYC, Intel Xeon).", "rev-vdW-DF2 single point on a slab in our DFT code, with a search for lower electronic states, 3 runs (76 to 80 atoms): 17 to 249 s each on 16 vCPUs (AMD EPYC).", "a search for a fragment's poses with the learned potential PET-MAD (68 atoms): 210 s on 16 vCPUs (AMD EPYC).", "a search for a fragment's poses among spectators with the learned potential PET-MAD (80 atoms): 160 s on 16 vCPUs (Intel Xeon).", "r²SCAN+rVV10 single point on a slab in our DFT code, with a search for lower electronic states, 2 runs (76 to 80 atoms): 132 to 256 s each on 16 vCPUs (AMD EPYC, Intel Xeon).", "optB88-vdW single point on a slab in our DFT code, with a search for lower electronic states, 2 runs (76 to 80 atoms): 44 to 54 s each on 16 vCPUs (AMD EPYC).", "RPBE single point on a slab in our DFT code, with a search for lower electronic states, 2 runs (76 to 80 atoms): 33 to 132 s each on 16 vCPUs (AMD EPYC, Intel Xeon).", "rev-vdW-DF2 force constants of an adsorbate by finite differences in our DFT code (80 atoms): 994 s on 16 vCPUs (Intel Xeon)."]}